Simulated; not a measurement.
{"formula": "SnO2", "space_group": "P4_2/mnm", "property": "a dopant's or impurity's charge states, levels and formation energy", "of": {"defect": "Ni on Sn's site"}, "series": ["Guests on Sn's site in SnO2 (P4_2/mnm)", "Ni on Sn's site in different crystals"], "results": {"r²SCAN": {"method": {"name": "r²SCAN supercell at one k-point, searched from several starting structures in PBEsol, corrected for its size, and set against HSE06's band edges, with the energies of the states that are stable or nearly so from a larger supercell of 144 atoms", "program": "VASP 6.6.1 for the supercells and the alignment of the band edges, and our DFT code for the host's permittivities, gap in HSE06 and competing phases, with our own scripts for the search, the relaxations and the size correction", "known_error": "As it's run here, against 45 measured levels of 3d metals on a site (19 in Si or Ge), this method was 0.21 eV off on average, or 17% of the gap (101% at worst), and mostly too high, where guessing mid-gap is 24% off. Any that it didn't find in the gap (8) count as at its edge. That missed our pass mark, since it often mistook the change from one guest to another. As it's run here, 30 levels of 3d metals were 0.19 eV from measured ones on average, or 22% of their mean depth, and mostly too high. Any that it didn't find in the gap (1) count as at its edge. The tests of the method as it's run here weren't blind: the calculation, and our rules for which values count, were refined after results on those cases had been seen, though nothing was fitted to them. With earlier builds and no larger supercell, a blind test passed our mark on 28 levels of Ti to Cu, nearly all in tetrahedral semiconductors, whose depths were 0.18 eV from measured ones on average (21% of the mean depth), though both in gaps of over 3.5 eV were 0.8 eV too high. Formation energies were checked only for 8 interstitial 3d metals in Si, and were 0.43 eV (16%) from measured ones on average, and mostly too low.", "formation_energies": "They are VASP's, all lowered by 0.03 eV, which is our DFT code's difference from it on single points at a charge of 0, each with its own elements. That is because VASP's PAW files here are lighter."}, "values": {"host_band_gap_in_HSE06_eV": 2.85, "stable_charges": [2, 0, -1, -2], "transition_levels": [{"charges": "+2/0", "above_valence_band_eV": 0.2, "below_conduction_band_eV": 2.65}, {"charges": "0/-1", "above_valence_band_eV": 2.01, "below_conduction_band_eV": 0.84}, {"charges": "-1/-2", "above_valence_band_eV": 2.57, "below_conduction_band_eV": 0.28}], "formation_energy_with_fermi_level_at_valence_band_top_eV": {"+2": 1.77, "+1": 2.33, "0": 2.17, "-1": 4.18, "-2": 6.75}, "formation_energy_with_fermi_level_in_mid_gap_eV": 2.17, "growth_for_these_energies": {"favours_the_defect": "most", "chemical_potentials_from_elements_at_0_K_eV": {"Ni": -1.31, "Sn": -3.41}, "in_equilibrium_with": ["O₂ gas at 1000 K and 1 bar", "solid NiO from the Materials Project"]}, "unpaired_electrons": {"+2": null, "0": 0, "-1": null, "-2": 2}, "further_charges_may_be_stable": true}, "bader_charges": {"method": "Bader's partition of r²SCAN's density in our DFT code, on VASP's structures and spins, in units of e. They are usually much smaller than formal charges.", "by_the_cell's_charge": {"+2": {"guest": 1.58, "atom_that_it_replaces": 2.63, "nearest_neighbours": [{"element": "O", "count": 6, "mean_charge": -0.94, "in_the_perfect_crystal": -1.31}]}, "0": {"guest": 1.62, "atom_that_it_replaces": 2.63, "nearest_neighbours": [{"element": "O", "count": 6, "mean_charge": -1.15, "in_the_perfect_crystal": -1.31}]}, "−1": {"guest": 1.53, "atom_that_it_replaces": 2.63, "nearest_neighbours": [{"element": "O", "count": 6, "mean_charge": -1.22, "in_the_perfect_crystal": -1.31}]}, "−2": {"guest": 1.37, "atom_that_it_replaces": 2.63, "nearest_neighbours": [{"element": "O", "count": 6, "mean_charge": -1.29, "in_the_perfect_crystal": -1.31}]}}}, "second_code": {"method": "Our DFT code repeated the stable states in r²SCAN as single points on VASP's structures and spins, with its own PAW files and its own energies of the elements. It then searched each for a lower electronic state, with the spin free and the atoms held. The structures, the band edges, any change in a larger supercell and any hydrogen-like estimate are taken from the first calculation, so those aren't checked.", "levels_above_valence_band": {"(+2/0)": {"VASP_eV": 0.2, "dft_eV": 0.25, "difference_as_percent_of_the_gap": 1.5}, "(0/−1)": {"VASP_eV": 2.01, "dft_eV": 2.01, "difference_as_percent_of_the_gap": -0.1}, "(−1/−2)": {"VASP_eV": 2.57, "dft_eV": 2.54, "difference_as_percent_of_the_gap": -0.9}}, "formation_energy_from_the_elements_in_mid_gap": {"VASP_eV": 4.31, "dft_eV": 4.28, "difference_as_percent": -0.8}, "search_by_charge": {"+2": "It found no state more than 0.05 eV lower.", "0": "It found no state more than 0.05 eV lower.", "−1": "It found no state more than 0.05 eV lower.", "−2": "It found no state more than 0.05 eV lower."}}, "g0w0": {"method": "Our DFT code ran G₀W₀ from r²SCAN, without spin–orbit coupling, on the host's own cell, with a k-mesh of 5×3×3, and on the defect's closed shells, with the supercell's 72 sites and one k-point. A closed shell's quasiparticle gives the level with the atoms held, and our own code corrects that for the cell's size, taking its charge as a point. VASP's energy of the relaxation that follows is added where an electron leaves, and subtracted where one arrives. A level that takes several electrons at once is the mean of its steps. These levels weren't converged in the cell's size or checked against measurements, and a d or f level can depend strongly on the functional from which G₀W₀ starts.", "host's_gap_eV": 3.28, "levels": {"(0/−1)": {"r²SCAN's_level_as_percent_of_HSE06's_gap": 71, "G₀W₀'s_level_above_its_valence_band_eV": 2.12, "as_percent_of_its_gap": 64, "steps": [{"from_charge": 0, "to_charge": -1, "G₀W₀'s_level_with_the_atoms_held_eV": 2.91, "r²SCAN's_relaxation_energy_eV": 0.8, "change_in_a_larger_supercell_eV": 0.01}]}}}}, "HSE06": {"method": {"name": "HSE06 supercell at one k-point, with the atoms relaxed from where r²SCAN left them after a search in PBEsol, and also from where the other hybrid did, and corrected for its size, with r²SCAN's changes of energy in a larger supercell of 144 atoms", "program": "Our DFT code, after the semilocal runs in VASP 6.6.1, with our own scripts for the search, the relaxations and the size correction", "known_error": "As it's run here, against 45 measured levels of 3d metals on a site (19 in Si or Ge), this method was 0.18 eV off on average, or 16% of the gap (101% at worst), where guessing mid-gap is 24% off. Any that it didn't find in the gap (7) count as at its edge. That missed our pass mark, since it often mistook the change from one guest to another. As it's run here, 30 levels of 3d metals were 0.18 eV from measured ones on average, or 21% of their mean depth. Any that it didn't find in the gap (5) count as at its edge. The tests of the method as it's run here weren't blind: the calculation, and our rules for which values count, were refined after results on those cases had been seen, though nothing was fitted to them."}, "values": {"host_band_gap_eV": 2.86, "stable_charges": [2, 1, 0, -1, -2], "transition_levels": [{"charges": "+2/+1", "above_valence_band_eV": 0.29, "below_conduction_band_eV": 2.57}, {"charges": "+1/0", "above_valence_band_eV": 0.4, "below_conduction_band_eV": 2.47}, {"charges": "0/-1", "above_valence_band_eV": 1.26, "below_conduction_band_eV": 1.6}, {"charges": "-1/-2", "above_valence_band_eV": 2.0, "below_conduction_band_eV": 0.86}], "capture_of_a_carrier": {"charge_before": -2, "captures": "hole", "zero_phonon_line_eV": 2.0, "relaxation_energy_eV": 0.68, "mean_phonon_energy_meV": 75, "huang_rhys_factor": 9.0, "classical_barrier_to_nonradiative_capture_eV": 0.65, "emission_peak_if_radiative_eV": 1.32, "emission_width_at_300_K_eV": 0.56}, "further_charges_may_be_stable": true}}, "DD-RSH-CAM": {"method": {"name": "DD-RSH-CAM supercell at one k-point, with the atoms relaxed from where r²SCAN left them after a search in PBEsol, and also from where the other hybrid did, and corrected for its size, with r²SCAN's changes of energy in a larger supercell of 144 atoms", "program": "Our DFT code, after the semilocal runs in VASP 6.6.1, with our own scripts for the search, the relaxations and the size correction", "known_error": "As it's run here, against 42 measured levels of 3d metals on a site (19 in Si or Ge), this method was 0.23 eV off on average, or 19% of the gap (89% at worst), where guessing mid-gap is 24% off. Any that it didn't find in the gap (7) count as at its edge. That missed our pass mark, since it often mistook the change from one guest to another. It gave no value for 3 more. As it's run here, 27 levels of 3d metals were 0.44 eV from measured ones on average, or 51% of their mean depth. We count that as a miss. Any that it didn't find in the gap (7) count as at its edge. It gave no value for 3 more, which may be the harder ones. The tests of the method as it's run here weren't blind: the calculation, and our rules for which values count, were refined after results on those cases had been seen, though nothing was fitted to them."}, "values": {"host_band_gap_eV": 4.14, "stable_charges": [2, 1, -1, -2], "transition_levels": [{"charges": "+2/+1", "above_valence_band_eV": 1.25, "below_conduction_band_eV": 2.89}, {"charges": "+1/-1", "above_valence_band_eV": 1.62, "below_conduction_band_eV": 2.52}, {"charges": "-1/-2", "above_valence_band_eV": 2.76, "below_conduction_band_eV": 1.38}], "capture_of_a_carrier": {"charge_before": -2, "captures": "hole", "zero_phonon_line_eV": 2.76, "relaxation_energy_eV": 0.84, "mean_phonon_energy_meV": 76, "huang_rhys_factor": 11.0, "classical_barrier_to_nonradiative_capture_eV": 1.1, "emission_peak_if_radiative_eV": 1.92, "emission_width_at_300_K_eV": 0.63}, "further_charges_may_be_stable": true}}}, "formation_energy_from_the_elements_in_mid_gap": {"about": "The guest comes from its element at 0 K, and any atom that it replaces returns to its own, so no compound limits their chemical potentials. The Fermi level is in the middle of HSE06's gap, and each method has its own lowest charge there. The elements have r²SCAN's structures and magnetic orders in each method, but for weak moments and moves worth under 0.05 eV, and any change that r²SCAN found in a larger supercell is added in each. Unless it's noted otherwise, the r²SCAN and rev-vdW-DF2 values are VASP's, shifted by our DFT code's difference from it on single points in r²SCAN. The HSE06 value comes from the same code and supercells as its levels, with no dispersion forces. The rev-vdW-DF2 value comes from single points in VASP on r²SCAN's structures and spins, at each charge within 0.5 eV of the lowest in r²SCAN. HSE06's and rev-vdW-DF2's formation energies haven't been checked against measurements. The charge in mid-gap is 0 in r²SCAN, −1 in HSE06, 0 in rev-vdW-DF2. HSE06's value rests on elemental Ni, and a hybrid is poorly suited to a magnetic metal.", "r²SCAN": {"program": "VASP, shifted towards our DFT code", "charge": 0, "energy_eV": 4.28}, "HSE06": {"program": "our DFT code", "charge": -1, "energy_eV": 4.39, "by_charge_with_fermi_level_at_valence_band_top_eV": {"+2": 3.88, "+1": 4.17, "0": 4.57, "−1": 5.83, "−2": 7.82}}, "rev-vdW-DF2": {"program": "VASP, shifted towards our DFT code", "charge": 0, "energy_eV": 3.89}, "agreement": {"on_the_sign": "they agree", "spread_eV": 0.5, "spread_as_percent_of_the_mean_size": 12}}, "explaining_quantities": {"about": "These are for the first supercell, and the charges that came out stable, except those whose energy is only an estimate. Each functional relaxes from the last one's structure, and stops once it's predicted to gain under 8 meV more (16 in r²SCAN, after its first step), so distances may be a few hundredths of an Å off its own minimum, or still the last one's. One k-point can split bonds that should be equal, by as much as 6% for a soft centre in a narrow gap, and so a splitting of that size doesn't show a real distortion. A guest's move off its site may be false too. Orbitals are Kohn–Sham ones at the supercell's one k-point, which misses the band edges, and count from that functional's own valence-band top with no correction for the cell's charge, so they aren't transition levels. The nearest atoms needn't all be bonded.", "host_band_edges_on_r²SCAN's_structure_with_the_mean_potentials_aligned": {"r²SCAN": {"valence_band_top_eV": 0.0, "conduction_band_bottom_eV": 1.8}, "HSE06": {"valence_band_top_eV": -0.92, "conduction_band_bottom_eV": 1.93}}, "host_static_permittivity_in_r²SCAN_principal_values": [9.6, 12.0, 12.0], "r²SCAN": {"moments_and_shares": "within VASP's atomic spheres", "nearest_atoms_of_the_replaced_atom_Å": {"O": [2.06, 2.06, 2.07, 2.07, 2.07, 2.07]}, "by_charge": {"+2": {"is_settled": false, "nearest_atoms_Å": {"O": [1.83, 1.87, 1.89, 1.9, 1.92, 1.94]}, "guest_off_its_site_Å": 0.21, "largest_move_of_a_host_atom_Å": 0.96, "the_cell's_moment_μB": 0, "highest_filled_orbital": {"eV": -0.17, "percent_on_the_guest": 1}, "lowest_empty_orbital": {"eV": 1.1, "percent_on_the_guest": 55}}, "0": {"no_atom_moved_in_this_functional": true, "nearest_atoms_Å": {"O": [1.92, 1.92, 1.92, 1.92, 1.93, 1.93]}, "guest_off_its_site_Å": 0.0, "largest_move_of_a_host_atom_Å": 0.15, "the_cell's_moment_μB": 0, "highest_filled_orbital": {"eV": -0.04, "percent_on_the_guest": 0}, "lowest_empty_orbital": {"eV": 1.33, "percent_on_the_guest": 53}}, "-1": {"is_settled": false, "nearest_atoms_Å": {"O": [1.93, 1.93, 2.0, 2.0, 2.05, 2.05]}, "guest_off_its_site_Å": 0.0, "largest_move_of_a_host_atom_Å": 0.14, "the_cell's_moment_μB": 1, "moment_on_the_guest_μB": 0.91, "highest_filled_orbital": {"eV": 0.8, "percent_on_the_guest": 44}, "lowest_empty_orbital": {"eV": 1.41, "percent_on_the_guest": 52}}, "-2": {"nearest_atoms_Å": {"O": [2.05, 2.05, 2.07, 2.07, 2.08, 2.08]}, "guest_off_its_site_Å": 0.0, "largest_move_of_a_host_atom_Å": 0.06, "the_cell's_moment_μB": 2, "moment_on_the_guest_μB": 1.68, "highest_filled_orbital": {"eV": 1.57, "percent_on_the_guest": 86}, "lowest_empty_orbital": {"eV": 2.93, "percent_on_the_guest": 1}}}}, "HSE06": {"moments_and_shares": "Hirshfeld's and Voronoi's, in our DFT code", "nearest_atoms_of_the_replaced_atom_Å": {"O": [2.06, 2.06, 2.06, 2.06, 2.06, 2.06]}, "by_charge": {"+2": {"nearest_atoms_Å": {"O": [1.82, 1.85, 1.86, 1.87, 1.9, 1.94]}, "guest_off_its_site_Å": 0.22, "largest_move_of_a_host_atom_Å": 0.98, "the_cell's_moment_μB": 0, "highest_filled_orbital": {"eV": -0.17, "percent_on_the_guest": 0}, "lowest_empty_orbital": {"eV": 2.55, "percent_on_the_guest": 51}}, "+1": {"nearest_atoms_Å": {"O": [1.84, 1.91, 1.91, 1.91, 1.91, 1.94]}, "guest_off_its_site_Å": 0.11, "largest_move_of_a_host_atom_Å": 0.23, "the_cell's_moment_μB": 1, "moment_on_the_guest_μB": -0.01, "highest_filled_orbital": {"eV": -0.16, "percent_on_the_guest": 0}, "lowest_empty_orbital": {"eV": 1.71, "percent_on_the_guest": 2}}, "0": {"nearest_atoms_Å": {"O": [1.92, 1.92, 1.92, 1.92, 1.93, 1.93]}, "guest_off_its_site_Å": 0.0, "largest_move_of_a_host_atom_Å": 0.14, "the_cell's_moment_μB": 0, "highest_filled_orbital": {"eV": -0.03, "percent_on_the_guest": 0}, "lowest_empty_orbital": {"eV": 2.69, "percent_on_the_guest": 50}}, "-1": {"nearest_atoms_Å": {"O": [2.0, 2.0, 2.03, 2.03, 2.03, 2.03]}, "guest_off_its_site_Å": 0.0, "largest_move_of_a_host_atom_Å": 0.06, "the_cell's_moment_μB": 3, "moment_on_the_guest_μB": 2.19, "highest_filled_orbital": {"eV": 0.09, "percent_on_the_guest": 0}, "lowest_empty_orbital": {"eV": 2.66, "percent_on_the_guest": 81}}, "-2": {"nearest_atoms_Å": {"O": [2.08, 2.08, 2.09, 2.09, 2.1, 2.1]}, "guest_off_its_site_Å": 0.0, "largest_move_of_a_host_atom_Å": 0.05, "the_cell's_moment_μB": 2, "moment_on_the_guest_μB": 1.74, "highest_filled_orbital": {"eV": 0.75, "percent_on_the_guest": 65}, "lowest_empty_orbital": {"eV": 4.02, "percent_on_the_guest": 1}}}}, "DD-RSH-CAM": {"moments_and_shares": "Hirshfeld's and Voronoi's, in our DFT code", "nearest_atoms_of_the_replaced_atom_Å": {"O": [2.06, 2.06, 2.06, 2.06, 2.07, 2.07]}, "by_charge": {"+2": {"nearest_atoms_Å": {"O": [1.8, 1.84, 2.04, 2.05, 2.07, 2.07]}, "guest_off_its_site_Å": 0.42, "largest_move_of_a_host_atom_Å": 1.04, "the_cell's_moment_μB": 2, "moment_on_the_guest_μB": 2.4, "highest_filled_orbital": {"eV": -0.13, "percent_on_the_guest": 0}, "lowest_empty_orbital": {"eV": 3.93, "percent_on_the_guest": 1}}, "+1": {"nearest_atoms_Å": {"O": [1.98, 1.98, 1.98, 1.98, 2.01, 2.01]}, "guest_off_its_site_Å": 0.0, "largest_move_of_a_host_atom_Å": 0.11, "the_cell's_moment_μB": 5, "moment_on_the_guest_μB": 2.45, "highest_filled_orbital": {"eV": -0.16, "percent_on_the_guest": 0}, "lowest_empty_orbital": {"eV": 3.37, "percent_on_the_guest": 15}}, "-1": {"nearest_atoms_Å": {"O": [2.02, 2.02, 2.03, 2.03, 2.03, 2.03]}, "guest_off_its_site_Å": 0.0, "largest_move_of_a_host_atom_Å": 0.05, "the_cell's_moment_μB": 3, "moment_on_the_guest_μB": 2.47, "highest_filled_orbital": {"eV": 0.09, "percent_on_the_guest": 0}, "lowest_empty_orbital": {"eV": 5.3, "percent_on_the_guest": 2}}, "-2": {"nearest_atoms_Å": {"O": [2.1, 2.1, 2.11, 2.11, 2.11, 2.11]}, "guest_off_its_site_Å": 0.0, "largest_move_of_a_host_atom_Å": 0.05, "the_cell's_moment_μB": 2, "moment_on_the_guest_μB": 1.84, "highest_filled_orbital": {"eV": 0.33, "percent_on_the_guest": 11}, "lowest_empty_orbital": {"eV": 5.38, "percent_on_the_guest": 1}}}}}, "structure": {"host": {"relaxed_in": "r²SCAN", "relaxed_by": "our DFT code", "cell": {"a": 4.759, "c": 3.201}, "sites": [["Sn", "2a", 0, 0, 0], ["O", "4f", 0.3059, 0.3059, 0]], "starting_structure": "a measured one from the Crystallography Open Database"}, "defect_in_r²SCAN": {"supercell_vectors_Å": [[9.519, 0.0, 0.0], [0.0, 9.519, 0.0], [0.0, 0.0, 9.603]], "the_16_nearest_atoms_from_the_guest_by_charge_Å": {"+2, not settled": [["O", -1.26, -1.33, 0.03], ["O", -0.7, 0.99, -1.42], ["O", 1.63, 0.75, 0.59], ["O", 1.27, -0.44, 1.35], ["O", 0.97, -0.83, -1.43], ["O", -0.81, 0.88, 1.52], ["Sn", 0.19, 0.1, -3.09], ["Sn", 0.09, 0.2, 3.28], ["Sn", -2.17, -2.26, -1.57], ["O", -3.17, 1.57, 0.05], ["Sn", -2.19, -2.27, 1.64], ["O", 1.61, -3.19, 0.1], ["Sn", -2.2, 2.45, -1.53], ["O", -1.29, 3.4, 0.06], ["O", -1.26, -1.35, -3.17], ["Sn", -2.2, 2.44, 1.64]], "0": [["O", -0.88, 0.87, 1.48], ["O", 0.88, -0.87, 1.48], ["O", 0.88, -0.87, -1.48], ["O", -0.88, 0.87, -1.48], ["O", 1.36, 1.37, 0.0], ["O", -1.36, -1.37, 0.0], ["Sn", 0.0, 0.0, -3.16], ["Sn", 0.0, 0.0, 3.16], ["O", -1.47, 3.33, 0.0], ["O", 1.47, -3.33, 0.0], ["O", -3.33, 1.47, 0.0], ["O", 3.33, -1.47, 0.0], ["Sn", 2.33, 2.33, 1.59], ["Sn", -2.33, -2.33, 1.59], ["Sn", 2.33, 2.33, -1.59], ["Sn", -2.33, -2.33, -1.59]], "-1, not settled": [["O", 0.87, -0.87, 1.48], ["O", -0.87, 0.87, -1.48], ["O", 1.42, 1.42, 0.0], ["O", -1.42, -1.42, 0.0], ["O", 0.93, -0.93, -1.58], ["O", -0.93, 0.93, 1.58], ["Sn", -0.02, 0.02, 3.15], ["Sn", 0.02, -0.02, -3.15], ["O", 1.47, -3.33, -0.01], ["O", -3.33, 1.47, 0.01], ["O", 3.33, -1.47, -0.01], ["O", -1.47, 3.33, 0.01], ["Sn", 2.34, -2.34, 1.57], ["Sn", -2.34, 2.34, -1.57], ["Sn", 2.34, 2.34, 1.58], ["Sn", -2.34, -2.34, 1.58]], "-2": [["O", 1.45, 1.45, 0.0], ["O", -1.45, -1.45, 0.0], ["O", 0.93, -0.93, -1.61], ["O", -0.93, 0.93, 1.61], ["O", 0.93, -0.93, 1.61], ["O", -0.93, 0.93, -1.61], ["Sn", 0.0, 0.0, 3.15], ["Sn", 0.0, 0.0, -3.15], ["O", 1.48, -3.34, 0.0], ["O", -1.48, 3.34, 0.0], ["O", -3.34, 1.48, 0.0], ["O", 3.34, -1.48, 0.0], ["Sn", 2.34, 2.34, -1.58], ["Sn", 2.34, 2.34, 1.58], ["Sn", -2.34, -2.34, 1.58], ["Sn", -2.34, -2.34, -1.58]]}}}, "notes": {"on all the methods": ["Charges from +2 to −4 were calculated, in a supercell of 72 atoms whose images lie 9.5 Å apart. There, at one mean-value k-point, away from Γ, VASP relaxed 65 defect structures with PBEsol, and then, with r²SCAN, the best at each charge that the defect held. A relaxation stops, often at its first step in the second functional, once it is predicted to gain under 4 meV more in the first or 8 meV in the second (16 after its first step), and that gain is counted. One that runs out of steps may have up to 50 meV left. The size correction (after Kumagai and Oba) uses a static permittivity of 9.6 to 12.0 by axis. Of the structures in PBEsol, 24 began from random distortions, at charges of +2, 0, −1 and −2, and five of these came to no usable end. Where PBEsol left other forms near the best there, the lowest few were relaxed in r²SCAN too. That stage found no clearly lower state that is counted. That gave a lower state, in the first supercell by 0.70 eV at +1 (from 3 to 1 μB).", "The search didn't go past a charge of +2, at which two O are bonded to each other. Such a state can often take a further hole, so a higher charge may be stable.", "Only the nearest neighbours are listed, so longer bonds may be left out.", "Every value leaves out spin–orbit coupling, which in r²SCAN hardly changes the host's gap.", "The host was relaxed with its symmetry kept. On a coarser k-mesh that both codes took, VASP's gap with the supercell's PAW files differs from our DFT code's in HSE06 by −0.016 eV (−0.5%), and in DD-RSH-CAM by −0.038 eV (−0.9%).", "DD-RSH-CAM's share of exact exchange comes from the electronic permittivity in r²SCAN, and wasn't made self-consistent. Fitted to the screening in the random-phase approximation on r²SCAN's bands, its inverse range is 1.46 Å⁻¹.", "The search can still miss a lower structure. In 91 settled defects of a random sample, twelve further random starting structures at each charge that they held lowered the least energy at some Fermi level by over 0.1 eV in 11, in r²SCAN's first supercell. The median of those falls was 0.4 eV (17% of the gap), and the largest 1.9 eV. Counting unstable charges too, 27 of 424 states fell by over 0.1 eV. This record's values include no such further random structures.", "To scale any error here, 0.1 eV is 3.5% of this crystal's gap in HSE06. The tests and other runs of ours that the methods' notes cite mostly used earlier builds of the programs."], "on r²SCAN": ["Aligned by the mean electrostatic potential, HSE06's valence-band top lies 0.92 eV below r²SCAN's, and its conduction-band bottom 0.13 eV above r²SCAN's, whose gap is 1.80 eV with the supercell's settings. Unless it is said below, a deep level stays put while those edges move, so its depth changes by that edge's shift.", "With r²SCAN, VASP also relaxed the states that are stable or nearly so in a larger supercell, of 144 atoms whose images lie 13.5 Å apart, and corrected them likewise. That changed their energies by +0.08 eV at +2, −0.02 eV at +1, −0.02 eV at 0, −0.01 eV at −1 and +0.06 eV at −2. The results include those changes, while the structures and the relaxation that follows a capture are the first cell's. Any other charge takes the change of the nearest one that was repeated. Counting from the valence-band top, the first cell alone gave (+2/0) at 0.25 eV; (0/−1) at 2.00 eV; (−1/−2) at 2.50 eV.", "The level (+2/0) takes more than one electron at once (negative U), and there the charge +1 lies 0.36 eV higher.", "At a charge of −2, with two unpaired electrons and 86% of the atoms' spin on one Ni, it has 6 O at 2.05 to 2.08 Å, where Sn had 6 O at 2.06 Å. At a charge of −1, with one unpaired electron and 76% of the atoms' spin on one Ni, it has 6 O at 1.93 to 2.05 Å, where Sn had 6 O at 2.06 Å. At a charge of 0, it has 6 O at 1.93 Å, where Sn had 6 O at 2.06 Å. At a charge of +2, it has 6 O at 1.83 to 1.94 Å, where Sn had 6 O at 2.06 Å, and one O atom has moved 1.0 Å off its site, and two O have formed a bond of 1.46 Å.", "Of that relaxation, 0.27 eV is the correction for the cell's size, mostly for the ions' polarisation beyond it. The motion and its forces are only those within the cell. By the forces that set off that motion, the phonons' mean energy is 64 meV, and so the Huang–Rhys factor is 10. That makes the band 0.48 eV wide at half its height in the cold, and 0.53 eV at 300 K. The two states' parabolas cross 0.70 eV up, which is the classical barrier to capture without light. Any error in HSE06's gap passes into these energies. Stiff modes rule the phonons' mean energy, so the Huang–Rhys factor is a lower bound. This isn't the light of a transition within Ni's own d or f shells, which wasn't calculated. The hole is taken from its band's edge, though by this method it first traps itself in this crystal, by 0.19 eV, which would lower the zero-phonon line by as much. In our tests of an earlier version of this method in GaN, emission peaks were 0.15 to 0.9 eV too low, or 4 to 26% of its gap.", "Where Ni has a partly filled d or f shell, its levels are less sure, since r²SCAN misplaces such a shell. The spin isn't settled, since in the first supercell, with four unpaired electrons the charge of +2 lies only about 0.13 eV higher than with none; and with three unpaired electrons the charge of −1 lies only about 0.11 eV higher than with one. That near the valence-band top, and at so high a charge, (+2/0) may not lie in the gap at all, given the error of the correction for the cell's size. That near the conduction-band bottom, and at so high a charge, (−1/−2) may not lie in the gap at all, given the error of the correction for the cell's size.", "O₂ is taken as no richer than at 1000 K and 1 bar, and all else is at 0 K.", "The level (+2/0) lies inside r²SCAN's own valence band, and would leave the gap if it moved with that edge to HSE06's. By this method, the last hole at a charge of +2 is bound hardly more deeply, if at all, than one that traps itself in the perfect crystal, which gains 0.19 eV with its self-interaction avoided. So it may belong or pass to the host, and that charge may not be stable. HSE06 often makes so wide a gap too narrow, by a few tenths of an eV or, in the widest, by over 2 eV, so levels may lie further from one edge or both than is given, and one just inside the true gap may be missed. The edges' error also passes into the formation energies of charged states, and of those with a shallow or localised carrier.", "At a charge of +2, some of the holes are in a bond between the host's own O atoms. In r²SCAN the lowest such bond that we found in the perfect crystal, calculated likewise, has its own level (+2/0) 0.38 eV below the valence-band top. To move two of the defect's holes into one far away would cost 1.16 eV at +2.", "The chemical potentials rest on energies at 0 K in r²SCAN, by our DFT code, of the elements, the host and any competing phases, each relaxed within its symmetry and searched for lower magnetic states in small cells. Those phases were picked from lists of known and predicted crystals by earlier calculations and learned potentials' estimates, so one may have been missed. Unmeasured cells that seem to be only the host with a little of the guest weren't counted."], "on HSE06": ["Our DFT code then relaxed the perfect cell and nine of the defect's structures in HSE06, on the same lattice. The perfect cell's atoms hardly moved. The valence-band top and the gap of 2.86 eV are HSE06's by our DFT code for the crystal's own cell, whose atoms were relaxed likewise, but on a k-mesh and with its symmetry kept. That widened the gap by 0.01 eV.", "At each structure's end our DFT code searched for a lower electronic state, with the net spin free. The atoms were held in that search, so it can miss a state that is lower only once they have moved. For the states that count it found none more than 0.03 eV lower.", "At a charge of +2 the defect was also relaxed from the structure and spin that it has in DD-RSH-CAM, which gave no clearly lower state that it holds tightly. At a charge of +1 the defect was also relaxed from the structure and spin that it has in DD-RSH-CAM, which gave no clearly lower state that it holds tightly.", "With r²SCAN, VASP also relaxed the states that are stable or nearly so in a larger supercell, of 144 atoms whose images lie 13.5 Å apart, and corrected them likewise. That changed their energies by +0.08 eV at +2, −0.02 eV at +1, −0.02 eV at 0, −0.01 eV at −1 and +0.06 eV at −2. HSE06 wasn't run in that cell, and its energies at those charges are given the same changes. Any other charge takes the change of the nearest one that was repeated.", "As the Fermi level rises through the gap, the defect's charge goes from +2 to +1, then 0, then −1, then −2. (+2/+1) lies 0.29 eV above the valence-band top and 2.57 eV below the conduction-band bottom. (+1/0) lies 0.40 eV above the valence-band top and 2.47 eV below the conduction-band bottom. (0/−1) lies 1.26 eV above the valence-band top and 1.60 eV below the conduction-band bottom. (−1/−2) lies 2.00 eV above the valence-band top and 0.86 eV below the conduction-band bottom.", "At a charge of −2, with two unpaired electrons and 87% of the atoms' spin on one Ni, it has 6 O at 2.09 Å, where Sn had 6 O at 2.06 Å. At a charge of −1, with three unpaired electrons and 73% of the atoms' spin on one Ni, it has 6 O at 2.00 to 2.03 Å, where Sn had 6 O at 2.06 Å. At a charge of 0, it has 6 O at 1.93 Å, where Sn had 6 O at 2.06 Å. At a charge of +1, with one unpaired electron and 83% of the atoms' spin on one O, it has 6 O at 1.84 to 1.94 Å, where Sn had 6 O at 2.06 Å. At a charge of +2, it has 6 O at 1.82 to 1.94 Å, where Sn had 6 O at 2.06 Å, and one O atom has moved 1.0 Å off its site, and two O have formed a bond of 1.42 Å.", "The defect's own relaxation in HSE06 gained 0.07 eV at +2, 0.43 eV at +1, 0.00 eV at 0, 0.01 eV at −1 and 0.03 eV at −2.", "At a charge of −2 the defect can capture a hole from the valence-band top, which frees 2.00 eV. The atoms then move, by 0.9 amu^½ Å in mass-weighted distance, and give 0.68 eV to phonons, so the emission peaks at 1.32 eV. Of that relaxation, 0.29 eV is the correction for the cell's size, mostly for the ions' polarisation beyond it. The motion and its forces are only those within the cell. By the forces that set off that motion, the phonons' mean energy is 75 meV, and so the Huang–Rhys factor is 9.0. That makes the band 0.53 eV wide at half its height in the cold, and 0.56 eV at 300 K. The two states' parabolas cross 0.65 eV up, which is the classical barrier to capture without light. Any error in HSE06's gap passes into these energies. Stiff modes rule the phonons' mean energy, so the Huang–Rhys factor is a lower bound. This isn't the light of a transition within Ni's own d or f shells, which wasn't calculated. This hybrid's light, as it's calculated here, wasn't checked against measurement.", "Where Ni has a partly filled d or f shell, its levels are less sure, since its starting structures and spins come from semilocal functionals, and a hybrid too can misplace such a shell. That near the valence-band top, and at so high a charge, (+2/+1) may not lie in the gap at all, given the error of the correction for the cell's size.", "The charge +1 is stable by only 0.06 eV, which is within this method's error, so it may not be stable at all. In the study in r²SCAN, the last hole at a charge of +1 is bound hardly more deeply, if at all, than one that traps itself in the perfect crystal, which gains 0.19 eV with its self-interaction avoided. So it may belong or pass to the host, and that charge may not be stable. HSE06 often makes so wide a gap too narrow, by a few tenths of an eV or, in the widest, by over 2 eV, so levels may lie further from one edge or both than is given, and one just inside the true gap may be missed.", "The search can miss holes that are trapped on separate anions, and the hybrid was given a further start for them only where its notes say so, on one choice of atoms. So a state with several holes may lie lower than any here, by some tenths of an eV or more, which would move or add levels on the valence band's side.", "At a charge of +2, some of the holes are in a bond between the host's own O atoms. In HSE06 the lowest such bond that we found in the perfect crystal, calculated likewise, has its own level (+2/0) 0.28 eV below the valence-band top. To move two of the defect's holes into one far away would cost 1.25 eV at +2."], "on DD-RSH-CAM": ["Our DFT code then relaxed the perfect cell and ten of the defect's structures in DD-RSH-CAM, on the same lattice. The perfect cell's atoms moved by up to 0.01 Å, which gained 0.02 eV, and the defect's structures were given the same moves beforehand. The valence-band top and the gap of 4.14 eV are DD-RSH-CAM's by our DFT code for the crystal's own cell, whose atoms were relaxed likewise, but on a k-mesh and with its symmetry kept. That widened the gap by 0.02 eV. DD-RSH-CAM's share of exact exchange falls from 100% at short range to 24% at long range, which is the inverse of the crystal's electronic permittivity, and is half way between at 0.3 Å.", "At each structure's end our DFT code searched for a lower electronic state, with the net spin free. The atoms were held in that search, so it can miss a state that is lower only once they have moved. At a charge of +2 the state that counts is that search's, with two unpaired electrons, and lies 1.78 eV below the state with no net spin from which the search began, which is part of its gain on relaxing. At a charge of +1 the state that counts is that search's, with five unpaired electrons, and lies 0.45 eV below the state with one unpaired electron from which the search began, which is part of its gain on relaxing. At a charge of 0 the state that counts is that search's, with opposed moments and no net spin, and lies 0.58 eV below the state with no net spin from which the search began, which is part of its gain on relaxing. At a charge of −1 the state that counts is that search's, with three unpaired electrons, and lies 0.86 eV below the state with one unpaired electron from which the search began, which is part of its gain on relaxing.", "At a charge of +2 the defect was also relaxed from the structure and spin that it has in HSE06, which gave no clearly lower state that it holds tightly. At a charge of +1 the defect was also relaxed from the structure and spin that it has in HSE06, which gave no clearly lower state that it holds tightly. At a charge of 0 the defect was also relaxed from the structure and spin that it has in HSE06, which gave no clearly lower state that it holds tightly.", "With r²SCAN, VASP also relaxed the states that are stable or nearly so in a larger supercell, of 144 atoms whose images lie 13.5 Å apart, and corrected them likewise. That changed their energies by +0.08 eV at +2, −0.02 eV at +1, −0.02 eV at 0, −0.01 eV at −1 and +0.06 eV at −2. DD-RSH-CAM wasn't run in that cell, and its energies at those charges are given the same changes. Any other charge takes the change of the nearest one that was repeated.", "As the Fermi level rises through the gap, the defect's charge goes from +2 to +1, then −1, then −2. (+2/+1) lies 1.25 eV above the valence-band top and 2.89 eV below the conduction-band bottom. (+1/−1) lies 1.62 eV above the valence-band top and 2.52 eV below the conduction-band bottom. It takes more than one electron at once (negative U), and there the charge 0 lies 1.04 eV higher. (−1/−2) lies 2.76 eV above the valence-band top and 1.38 eV below the conduction-band bottom.", "That puts (+2/0) 2.65 eV, (0/−1) 0.84 eV and (−1/−2) 0.28 eV below HSE06's conduction-band bottom.", "At a charge of −2, with two unpaired electrons and 92% of the atoms' spin on one Ni, it has 6 O at 2.11 Å, where Sn had 6 O at 2.06 Å. At a charge of −1, with three unpaired electrons and 82% of the atoms' spin on one Ni, it has 6 O at 2.03 Å, where Sn had 6 O at 2.06 Å. At a charge of +2, with two unpaired electrons and 64% of the atoms' spin on one Ni, it has 6 O at 1.80 to 2.07 Å, where Sn had 6 O at 2.06 Å, and lies 0.4 Å off the site, and one O atom has moved 1.0 Å off its site, and two O have formed a bond of 1.29 Å.", "The defect's own relaxation in DD-RSH-CAM gained 1.96 eV at +2, 1.52 eV at +1, 0.59 eV at 0, 0.89 eV at −1 and 0.11 eV at −2.", "At a charge of −2 the defect can capture a hole from the valence-band top, which frees 2.76 eV. The atoms then move, by 0.9 amu^½ Å in mass-weighted distance, and give 0.84 eV to phonons, so the emission peaks at 1.92 eV. Of that relaxation, 0.31 eV is the correction for the cell's size, mostly for the ions' polarisation beyond it. The motion and its forces are only those within the cell. By the forces that set off that motion, the phonons' mean energy is 76 meV, and so the Huang–Rhys factor is 11. That makes the band 0.60 eV wide at half its height in the cold, and 0.63 eV at 300 K. The two states' parabolas cross 1.1 eV up, which is the classical barrier to capture without light. Any error in DD-RSH-CAM's gap passes into these energies. Stiff modes rule the phonons' mean energy, so the Huang–Rhys factor is a lower bound. This isn't the light of a transition within Ni's own d or f shells, which wasn't calculated. This hybrid's light, as it's calculated here, wasn't checked against measurement.", "Where Ni has a partly filled d or f shell, its levels are less sure, since its starting structures and spins come from semilocal functionals, and a hybrid too can misplace such a shell.", "In our tests on oxides of Zn, Cd or main-group metals, DD-RSH-CAM's gap was usually wider than the measured one, in nine of them by 0.7 eV on average. So this gap may be too wide, and levels may lie nearer one edge or both than is given.", "The search can miss holes that are trapped on separate anions, and the hybrid was given a further start for them only where its notes say so, on one choice of atoms. So a state with several holes may lie lower than any here, by some tenths of an eV or more, which would move or add levels on the valence band's side.", "At a charge of +2, some of the holes are in a bond between the host's own O atoms. In DD-RSH-CAM the lowest such bond that we found in the perfect crystal, calculated likewise, has its own level (+2/0) 0.72 eV above the valence-band top. To move two of the defect's holes into one far away would cost 2.46 eV at +2."]}, "run_times": ["HSE06 single point, with a search for lower states, in our DFT code (72 atoms): 282 s on 8 vCPUs (AMD EPYC).", "HSE06 relaxation, with a search for lower states, in our DFT code, 2 runs (72 atoms): 135 to 3,502 s each on 8 vCPUs (AMD EPYC).", "HSE06 band edges of the host in our DFT code (6 atoms): 7 s on 16 vCPUs (AMD EPYC).", "HSE06 relaxation of the host's own cell in our DFT code (6 atoms): 16 s on 8 vCPUs (AMD EPYC).", "HSE06 band edges of the host in our DFT code (6 atoms): 15 s on 8 vCPUs (AMD EPYC).", "HSE06 relaxation, with a search for lower states, in our DFT code, 8 runs (72 atoms): 17 to 71 s each on one H200.", "DD-RSH-CAM single point, with a search for lower states, in our DFT code (72 atoms): 334 s on 8 vCPUs (AMD EPYC).", "DD-RSH-CAM relaxation, with a search for lower states, in our DFT code, 2 runs (72 atoms): 217 to 8,258 s each on 8 vCPUs (AMD EPYC).", "DD-RSH-CAM band edges of the host in our DFT code (6 atoms): 11 s on 16 vCPUs (AMD EPYC).", "DD-RSH-CAM relaxation of the host's own cell in our DFT code (6 atoms): 16 s on 8 vCPUs (AMD EPYC).", "DD-RSH-CAM band edges of the host in our DFT code (6 atoms): 15 s on 8 vCPUs (AMD EPYC).", "DD-RSH-CAM relaxation, with a search for lower states, in our DFT code, 9 runs (72 atoms): 35 to 145 s each on one H200.", "HSE06 single point, with a search for lower states, in our DFT code (72 atoms): 19 s on one H200.", "DD-RSH-CAM single point, with a search for lower states, in our DFT code (72 atoms): 35 s on one H200.", "HSE06 single point of a reference in our DFT code, 2 runs (1 to 2 atoms): 22 to 104 s each on 8 vCPUs (AMD EPYC).", "r²SCAN single point, with a search for lower states, in our DFT code, 5 runs (72 atoms): 32 to 76 s each on 8 vCPUs (AMD EPYC).", "r²SCAN single point of a reference in our DFT code, 2 runs (1 to 2 atoms): 3 to 5 s each on 8 vCPUs (AMD EPYC).", "G₀W₀ of the host in our DFT code (6 atoms): 6 s on 16 vCPUs (AMD EPYC).", "G₀W₀ of a doped supercell in our DFT code (72 atoms): 51 s on 16 vCPUs (AMD EPYC)."]}